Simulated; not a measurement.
{"formula": "LaNiCu2Ga", "space_group": "Imm2", "property": "relaxed structure and formation energy", "method": {"name": "r²SCAN", "program": "dft", "known_error": "On alloys and other crystals with few anions or none in our tests, it missed measured formation enthalpies by 0.05 eV per atom and volumes by 1.5% on average. Its competing phases and elements may have used any of our builds. Put on one zero, their energies agreed within 0.13 meV per atom in nine of ten, but about one magnetic run in fifty ended in another state."}, "notes": ["A learned potential took the relaxation's first steps, and DFT finished it. No distortion of lower symmetry was looked for, except any that an order of spins or orbitals brings, so the crystal may be unstable against one.", "The hull is built from a list of measured and predicted phases of these elements, in the same method. Most of those were relaxed by a learned potential and then loosely by DFT, which in a few left the potential's cell as it was.", "In our tests the cohesive energies of 22 transition metals missed by 0.4 eV per atom on average, and a compound carries its elements' errors in proportion.", "The states at the Fermi level are averaged over about 0.1 eV.", "A label such as Cu1 counts that element's sites, in the structure's order.", "The formation energy is relative to double hcp La, ferromagnetic fcc Ni, fcc Cu and α-Ga.", "Our list of phases has no other structure of this formula, so none was compared."], "values": {"formation_energy_eV_per_atom": -0.299, "energy_above_hull_meV_per_atom": 81, "cohesive_energy_eV_per_atom": 4.14, "band_gap_eV": 0.0, "states_at_fermi_level_per_eV_per_atom": 0.51, "unenhanced_sommerfeld_coefficient_mJ_per_K2_per_mol_of_atoms": 1.21, "density_g_per_cm3": 7.64, "volume_Å3_per_atom": 17.15, "magnetic_order": "none", "dimensions_of_bonding": 3, "is_polar": true, "nearest_neighbours_Å": {"Ni–Ga": 2.41, "Ni–Cu": 2.44, "La–Ni": 3.11}, "neighbours": {"La": "4 Ni at 3.11 Å, 8 Cu (4 at 3.14, 2 at 3.21 and 2 at 3.38 Å), 4 Ga (2 at 3.27 and 2 at 3.32 Å) and 2 La at 4.00 Å [1 more Cu at 3.93 Å]", "Ni": "2 Ga at 2.41 Å, 3 Cu (1 at 2.44 and 2 at 2.45 Å) and 4 La at 3.11 Å", "Cu1": "1 Ni at 2.44 Å, 2 Cu at 2.45 Å, 2 Ga at 2.49 Å and 4 La at 3.14 Å", "Cu2": "2 Ni at 2.45 Å, 2 Cu at 2.45 Å, 4 Ga at 2.88 Å and 4 La (2 at 3.21 and 2 at 3.38 Å) [distorted cuboctahedron]", "Ga": "2 Ni at 2.41 Å, 6 Cu (2 at 2.49 and 4 at 2.88 Å) and 4 La (2 at 3.27 and 2 at 3.32 Å) [distorted cuboctahedron]"}, "lowest_mixture_of_other_formulas": [{"formula": "LaNiCu12", "space_group": "Fm-3c", "share_of_atoms": 0.467, "formation_energy_eV_per_atom": -0.094, "structure_is_by_analogy": true}, {"formula": "LaNiGa", "space_group": "P2_1/c", "share_of_atoms": 0.4, "formation_energy_eV_per_atom": -0.615, "structure_is_from": "the Materials Project"}, {"formula": "LaNiGa2", "space_group": "Cmmm", "share_of_atoms": 0.133, "formation_energy_eV_per_atom": -0.672, "structure_is_from": "the Materials Project"}], "energy_above_that_mixture_meV_per_atom": 81}, "structure": {"cell": {"a": 4.004, "b": 4.128, "c": 10.375}, "sites": [["La", "2a", 0, 0, 0], ["Ni", "2a", 0, 0, 0.3859], ["Cu", "2a", 0, 0, 0.6214], ["Cu", "2b", 0, 0.5, 0.2582], ["Ga", "2b", 0, 0.5, 0.7558]], "relaxed_in": "r²SCAN", "before_relaxation": {"source": "a calculated one from the Alexandria database", "space_group": "Imm2", "cell": {"a": 4.062, "b": 4.104, "c": 10.522}, "sites": [["La", "2a", 0, 0, 0], ["Ni", "2a", 0, 0, 0.3876], ["Cu", "2a", 0, 0, 0.6192], ["Cu", "2b", 0, 0.5, 0.2567], ["Ga", "2b", 0, 0.5, 0.7565]]}}, "notes_on_the_results": {"notes": ["No lower state came from starting with parallel or opposed spins."]}, "run_times": {"relaxation_and_ground_state": ["The learned potential PET-OMat, first guess at the structure, which DFT may not use (5 atoms): 11 s on 4 vCPUs (AMD EPYC).", "r²SCAN single point, 10 runs: from 10 s (5 atoms, 432 k-points, light settings) to 30 s (10 atoms, 196 k-points, spin-polarised, light settings) on 4 vCPUs (AMD EPYC), summing to 2.6 min.", "r²SCAN single point, 3 runs (10 atoms, spin-polarised, light settings): from 17 s (216 k-points) to 18 s (240 k-points) on 16 vCPUs (AMD EPYC), summing to 52 s.", "r²SCAN relaxation (5 atoms, 480 k-points, 5 steps): 29 s on 4 vCPUs (AMD EPYC).", "r²SCAN relaxation (5 atoms, 1,125 k-points, 5 steps): 13 s on 16 vCPUs (AMD EPYC).", "r²SCAN single point with band energies (5 atoms, 480 k-points, bands at 408 k-points): 29 s on 4 vCPUs (AMD EPYC).", "Together these used 32 vCPU-minutes."]}}